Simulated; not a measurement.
{"formula": "Sn3As4", "space_group": "P-43m", "property": "Bader charges", "method": {"name": "r²SCAN+rVV10, with Bader's analysis of the density", "program": "our DFT code", "known_error": "In our tests on over 100 crystals, our DFT code's and VASP's mean charges of an element differed by 0.01 e in the median, and by about 0.3 e at most, in perchlorates, where our DFT code's match a calculation with all the electrons."}, "notes": ["A Bader charge is not an oxidation state: in a salt it's usually smaller, and in an alloy it also counts how the atoms share the space.", "Our own script averages the atoms' charges, and gives any maximum of the density on a bond between two like atoms of a non-metal or metalloid to those atoms.", "The values leave out spin–orbit coupling."], "caution": "The crystal's structure or ground state is in some doubt; see the notes after the results.", "structure": {"cell": {"a": 5.777}, "sites": [["Sn", "3c", 0, 0.5, 0.5], ["As", "4e", 0.2141, 0.2141, 0.2141]], "relaxed_in": "r²SCAN+rVV10", "starting_structure": "a calculated one from the Materials Project"}, "values": {"mean_charges_e": {"Sn": 0.71, "As": -0.53}, "mean_basin_volumes_Å3": {"Sn": 25.2, "As": 29.3}}, "ground_state": {"method": "r²SCAN+rVV10", "program": "our DFT code", "energy_above_hull_meV_per_atom": 14, "magnetic_order": "none"}, "notes_on_the_results": {"notes": ["The remaining notes are on the crystal's structure and ground state.", "At its size, the gap in r²SCAN+rVV10 is typically 20 to 40% too narrow, by our tests, and can be under half the real one."]}, "run_times": {"this_property": ["Our DFT code, r²SCAN+rVV10 single point with Bader charges (7 atoms, 256 k-points): 10 s on 4 vCPUs (AMD EPYC)."]}}